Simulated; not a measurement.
{"formula": "MgBeTe2", "space_group": "I-42d", "property": "Seebeck coefficient against doping and temperature", "of": {"carriers": "electrons"}, "method": {"name": "Boltzmann equation at a constant relaxation time, on r²SCAN's bands with spin–orbit coupling and without rVV10", "program": "The DFT code and BoltzTraP2 26.3.1", "known_error": "In our only tests with gaps over 1 eV in r²SCAN, on three oxides and TiCoSb, whose gaps reach 2.2 eV, it fell short of all 14 measured coefficients, typically by a third."}, "notes": ["BoltzTraP2 interpolated the bands from 108 k-points that symmetry leaves distinct, and misses further points near the edges by about 1 meV.", "Each mass is that of one parabolic band with as many electrons and the same conductivity or Seebeck coefficient.", "The values without an axis are for grains of all orientations side by side.", "While one sign of carrier conducts, the coefficient depends on how the relaxation time changes with energy, and not on its length. The second set of values has scattering in proportion to the density of states, which in doped crystals missed measurements by more, nearly always falling short, and sometimes had the wrong sign.", "Doping only moves the Fermi level in the static crystal's bands, which is crude at 10²¹ per cm³. Phonon drag and polarons are left out, and whether the crystal can be so doped or so heated isn't calculated.", "The remaining notes are on the crystal's structure and ground state.", "The gap in r²SCAN+rVV10 is typically 20 to 30% too narrow, by our tests.", "With spin–orbit coupling a gap in r²SCAN+rVV10 is usually too narrow, so it needn't be nearer the real one than the gap without."], "caution": "Some of these results are doubtful; see the notes after them.", "values": {"net_doping_per_cm3": [1e+18, 1e+19, 1e+20, 1e+21], "seebeck_coefficient_microvolt_per_K": {"300 K": [-371, -184, -56, null], "600 K": [-467, -273, -120, null], "900 K": [-541, -346, -182, null]}, "seebeck_coefficient_with_scattering_by_density_of_states_microvolt_per_K": {"300 K": [-320, -141, -30, null], "600 K": [-409, -217, -57, null], "900 K": [-461, -265, -90, null]}, "seebeck_coefficient_by_axis_microvolt_per_K": {"a": {"300 K": [-370, -183, -55, null], "600 K": [-464, -270, -114, null], "900 K": [-534, -339, -173, null]}, "c": {"300 K": [-374, -187, -60, null], "600 K": [-476, -284, -137, null], "900 K": [-561, -367, -204, null]}}, "conductivity_over_relaxation_time_1e18_per_ohm_m_s": {"300 K": [0.073, 0.72, 6.6, null], "600 K": [0.07, 0.69, 6.4, null], "900 K": [0.066, 0.66, 6.2, null]}, "conductivity_over_relaxation_time_by_axis_1e18_per_ohm_m_s": {"a": {"300 K": [0.084, 0.83, 7.4, null], "600 K": [0.079, 0.78, 7.1, null], "900 K": [0.073, 0.72, 6.7, null]}, "c": {"300 K": [0.051, 0.51, 5.0, null], "600 K": [0.051, 0.51, 5.1, null], "900 K": [0.052, 0.52, 5.3, null]}}, "fermi_level_above_the_conduction_band_bottom_eV": {"300 K": [-0.04, 0.03, 0.19, null], "600 K": [-0.15, -0.02, 0.17, null], "900 K": [-0.28, -0.09, 0.14, null]}, "conductivity_mass_in_electron_masses": {"300 K": [0.39, 0.39, 0.43, null], "600 K": [0.41, 0.41, 0.44, null], "900 K": [0.43, 0.43, 0.45, null]}, "seebeck_mass_in_electron_masses": {"300 K": [0.38, 0.39, 0.41, null], "600 K": [0.41, 0.41, 0.48, null], "900 K": [0.48, 0.49, 0.59, null]}, "highest_power_factor_over_relaxation_time_1e10_W_per_m_K2_s": {"300 K": 7.0, "600 K": 22, "900 K": 40}, "doping_at_that_power_factor_per_cm3": {"300 K": 6e+20, "600 K": 7e+20, "900 K": 7e+20}, "seebeck_coefficient_at_that_power_factor_microvolt_per_K": {"300 K": -46, "600 K": -78, "900 K": -102}, "with_a_coefficient_of_at_least_100_microvolt_per_K": {"highest_power_factor_over_relaxation_time_1e10_W_per_m_K2_s": {"300 K": 2.6, "600 K": 14}, "doping_at_that_power_factor_per_cm3": {"300 K": 2e+19, "600 K": 2e+20}, "seebeck_coefficient_at_that_power_factor_microvolt_per_K": {"300 K": -130, "600 K": -100}}, "gap_of_these_bands_eV": 2.28}, "structure": {"cell": {"a": 6.129, "c": 11.684}, "sites": [["Mg", "4a", 0, 0, 0], ["Be", "4b", 0, 0, 0.5], ["Te", "8d", 0.294, 0.25, 0.125]], "relaxed_in": "r²SCAN+rVV10", "starting_structure": "a calculated one, made by putting other elements into a structure from the Materials Project or the Crystallography Open Database and relaxing it with the learned potential PET-OMat"}, "ground_state": {"method": "r²SCAN+rVV10", "program": "dft", "energy_above_hull_meV_per_atom": 38, "magnetic_order": "none"}, "notes_on_the_results": {"notes": ["The bands have a gap of 2.28 eV, against a gap of 2.54 eV without spin–orbit coupling.", "Within 0.3 eV of their bottom, the conduction bands have minima at Γ (one valley).", "A null Seebeck coefficient at one doping is where the Fermi level would lie over 0.5 eV beyond the gap, which wasn't calculated.", "The highest power factor is sought among the dopings of 10¹⁷ to 10²¹ per cm³ that give the coefficient the carriers' own sign, and leave the Fermi level within 0.5 eV of the gap. At 300 and 600 K its coefficient is under 100 μV/K in size, so the carriers' own conduction of heat would leave a poor thermoelectric."]}, "run_times": {"this_property": ["r²SCAN single point, 2 runs (8 atoms): 5 s (75 k-points) and 13 s (200 k-points) on 4 vCPUs.", "r²SCAN single point with band energies, 2 runs (8 atoms, 75 k-points): 6 s (bands at 3 k-points) and 23 s (bands at 49 k-points) on 4 vCPUs (Intel Xeon).", "r²SCAN+SOC single point with band energies, 3 runs (8 atoms, 75 k-points): from 14 s (bands at 27 k-points) to 30 s (bands at 68 k-points) on 16 vCPUs (Intel Xeon), summing to 60 s.", "r²SCAN+SOC single point with band energies (8 atoms, 75 k-points, bands at 5 k-points): 36 s on 4 vCPUs (Intel Xeon).", "BoltzTraP2, band interpolation and Boltzmann transport (8 atoms, 16 bands, 108 irreducible k-points): 9 s on 4 vCPUs (Intel Xeon).", "BoltzTraP2, band interpolation and search for valleys (8 atoms, 16 bands, 108 irreducible k-points): 6 s on 4 vCPUs (AMD EPYC).", "Together these used 23 vCPU-minutes."]}}